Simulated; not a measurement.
{"formula": "AgCl", "space_group": "Fm-3m", "property": "the elastic constants, and the bulk, shear and Young's moduli", "method": {"name": "small strains, starting from the crystal as relaxed in r²SCAN+D4", "program": "our DFT code", "run_in": "r²SCAN+D4", "as_run": ["Our DFT code strained the relaxed crystal, in r²SCAN+D4."], "in_general": "The cell is strained slightly along each independent direction, its atoms are relaxed, and the elastic constants are read from the stresses, in the ground state's own method and magnetic order. The moduli are Hill's means for a dense polycrystal at 0 K. They say how a perfect crystal gives at first, and nothing of when it yields or breaks. Our DFT code, VASP or ABINIT gives the forces and stresses, and our own scripts fit the constants to them. Outside our DFT code they also relax the atoms, and they correct VASP's stress for its cutoff."}, "notes": ["Our DFT code strained the relaxed crystal, in r²SCAN+D4."], "caution": "Some of these results are doubtful; see the notes after them.", "values": {"bulk_modulus_in_GPa": 53, "shear_modulus_in_GPa": 9, "Young's_modulus_in_GPa": 24}, "structure": {"cell": {"a": 5.515}, "sites": [["Ag", "4a", 0, 0, 0], ["Cl", "4b", 0.5, 0.5, 0.5]], "relaxed_in": "r²SCAN+D4", "starting_structure": "a measured one from the Crystallography Open Database"}, "notes_on_the_results": {"notes": ["Elastic constants in GPa (atoms relaxed under strains of about 1%): C₁₁ = 76.4, C₁₂ = 41.8, C₄₄ = 5.1.", "A polycrystal, by Hill's mean: bulk modulus 53.3 GPa, shear modulus 8.5 GPa, Young's modulus 24.3 GPa, Poisson's ratio 0.42. The crystal is so anisotropic that the mean is only a rough guide, since Reuss's and Voigt's bounds put the shear modulus between 7.1 and 10.0 GPa.", "A scan of these strained cells with the program dftd4 found no sharp step in D4."]}, "run_times": {"this_calculation": ["Our DFT code, r²SCAN+D4 relaxation in a fixed cell for the elastic constants, 3 runs (2 atoms, 432 k-points, 1 step): 1 to 5 s each on 4 vCPUs, summing to 9 s.", "dftd4, D4 dispersion coefficients under strain (2 atoms): 1 s on 4 vCPUs (AMD EPYC).", "Together these used 40 vCPU-seconds."]}}